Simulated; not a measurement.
{"formula": "Ti2Cr3Mn", "space_group": "R-3m", "property": "Bader charges", "method": {"name": "r²SCAN, with Bader's analysis of the density", "program": "our DFT code", "known_error": "In our tests on over 100 crystals, our DFT code's and VASP's mean charges of an element differed by 0.01 e in the median, and by about 0.3 e at most, in perchlorates, where our DFT code's match a calculation with all the electrons."}, "notes": ["A Bader charge is not an oxidation state: in a salt it's usually smaller, and in an alloy it also counts how the atoms share the space.", "Our own script averages the atoms' charges, and gives any maximum of the density on a bond between two like atoms of a non-metal or metalloid to those atoms.", "Electrons between the atoms, as in an electride, count as an atom's unless the density has a maximum there.", "The remaining notes are on the crystal's structure and ground state.", "r²SCAN puts the magnetic metals Cr, Fe and Co too low in energy beside many of their compounds, so one that has been made can seem unstable, most of all where that element is among its competing phases.", "r²SCAN can give a metal moments that are too large, or that the real one lacks, and can choose the wrong order."], "values": {"mean_charges_e": {"Ti": 1.29, "Cr": -0.54, "Mn": -0.96}, "mean_basin_volumes_Å3": {"Ti": 10.4, "Cr": 14.3, "Mn": 15.2}}, "structure": {"cell": {"a": 4.79, "c": 11.896}, "sites": [["Ti", "6c", 0, 0, 0.3748], ["Cr", "9d", 0.5, 0, 0.5], ["Mn", "3a", 0, 0, 0]], "relaxed_in": "r²SCAN", "starting_structure": "a calculated one from the Alexandria database"}, "ground_state": {"method": "r²SCAN", "program": "our DFT code", "energy_above_hull_meV_per_atom": 86, "magnetic_order": "antiferromagnetic"}, "run_times": {"this_property": ["Our DFT code, r²SCAN single point with Bader charges (12 atoms, 784 k-points, spin-polarised): 29 s on 16 vCPUs (AMD EPYC)."]}}